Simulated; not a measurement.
{"title": "PH₃(g) + H* → PH₂* + H₂(g), at a surface Si atom on H-covered Si(001)-2×1, strained by +1.5% in its plane", "sort": "exchange with a surface group", "process": "epitaxy on Si from the vapour, or its doping, pretreatment or contamination", "equation": "PH₃(g) + H* → PH₂* + H₂(g)", "surface": "H-covered Si(001)-2×1, strained by +1.5% in its plane: rows of dimers, eight to a cell. Each dangling bond bears H. The site is a surface Si atom. In the equation, * marks a group on the surface.", "molecules": ["phosphine"], "series": [{"series": "exchange with a surface group, as the strain changes (reaction: PH₃(g) + H* → PH₂* + H₂(g); crystal: Si; face: (001)-2×1; cover of the other sites: H; at a surface Si atom)", "what_changes": "the strain", "here": "strained by +1.5% in its plane"}, {"series": "exchange with a surface group, as the reaction changes (crystal: Si; face: (001)-2×1; cover of the other sites: H; strain: strained by +1.5% in its plane; at a surface Si atom)", "what_changes": "the reaction", "here": "PH₃(g) + H* → PH₂* + H₂(g)"}], "method": {"slab": "The slab has 7 atomic layers, and was built, before its strain, at the bulk's r²SCAN+rVV10 lattice constants. Its lowest two layers are held, as is the underside's ending of H. The top's reconstruction and cover were chosen, and weren't tested against others. For this record DFT relaxed all but the 64 held atoms of the slab's 160 (Si₁₁₂H₄₈), in a periodic cell of 15.61 by 15.61 Å at 90° (2.44 nm²) that is 27.5 Å high.", "dft": "Plane-wave PAW DFT in our DFT code, with a cutoff of 510 eV (around which the plane waves fade out), the single k-point (0.25, 0.25), Gaussian smearing of 0.02 eV and a dipole correction. Each gas is one molecule in a box, at the same cutoff. Structures were converged on r²SCAN+rVV10's own forces, to 0.03 eV/Å unless a doubt says otherwise, by our optimiser, in which a learned potential only chooses the next point. Each energy is then a single point with a search for lower electronic states, magnetic ones included. The values in HSE06-D3(BJ), rev-vdW-DF2, RPBE and ωB97M-V are such single points on r²SCAN+rVV10's structures, and not those methods' own minima or saddles. RPBE has no dispersion term, so can put a state that dispersion binds, as it does a large adsorbed molecule, far too high.", "search": "Paths were searched with the potential PET-MAD (PET-MAD-S 1.6, learned from r²SCAN without spin), with D3(BJ) added. From 1 choice of reacting atoms it relaxed 112 poses with the bonds half made, tried to climb from 20 of them to saddles, and drove the bonds from 10 other starts, and found 22 paths, repeats included. 5 of the lowest paths were then tried in DFT. The record gives one that runs downhill from the gas if there is one, and otherwise the lowest, preferring those without side reactions. Each saddle has a negative curvature in DFT, and was followed down on both sides. A lower path, or another reaction altogether, may exist. Any barrier between the gas and the path's start wasn't searched for in DFT.", "clusters": "A value “on a cluster” is the slab's in ωB97M-V, plus the named method's less ωB97M-V's on H13PSi4, which is cut from each structure around the reacting atoms, with H on its 8 cut bonds. A gas is its own cluster. Those runs are our DFT code's, all-electron and scalar-relativistic, with the functionals in x2c-TZVPPall with added diffuse functions, and with no counterpoise correction. CCSD(T) is on restricted Hartree–Fock orbitals, with a frozen core and frozen natural orbitals, in x2c-TZVPPall, and MP2 adds the step to x2c-QZVPPall with diffuse functions, without extrapolating. Whatever the cluster leaves out, such as most of a molecule's binding by dispersion, stays the hybrid's. As a test of the cut, the change from r²SCAN+rVV10 to ωB97M-V in the barrier differs by 0.06 eV between cluster and slab, or 3% of that value.", "zero_point_terms": "They are harmonic, from the vibrations of 10 atoms at and around the reacting bonds, with all the others held. Each is for r²SCAN+rVV10's own states, and needn't suit a method whose value is between others.", "warnings": "The optimiser's points go through the program's interface for dynamics, which can warn of a trajectory's energy whenever the search jumps to an unrelated structure. A real change of electronic state at a given structure shows against its single point, and is then listed as a doubt."}, "known_errors": ["This sort of step hasn't been checked against measurements. Where 17 of our saddles' energies from the gas were set against experiments, mostly for small molecules on silicon and metals, r²SCAN+rVV10 was off by 0.38 eV on average (70% of their mean size), and too low in 16. On the same structures the error was 0.30 eV (55%) in rev-vdW-DF2, 0.28 eV (51%) in RPBE.", "In 94 random steps of this kind, a second search with two to four times the tries found a path more than 0.1 eV lower, or one with no barrier, in 6, where barriers averaged 1.0 eV. Six slower ones hadn't ended, and neither search can find a mechanism that wasn't among its routes.", "On our structures, mostly of non-metals, VASP's single points repeated 133 of r²SCAN+rVV10's barriers to 0.008 eV on average (1% of their mean size), and 159 reaction energies to 0.012 eV (1%). A finer k-mesh moved such values by under 0.01 eV on average (under 1%), and by 0.17 eV at most.", "Energies are electronic ones, extrapolated to no smearing, with no zero-point, thermal or entropy terms and no spin–orbit coupling. They hold for this slab and coverage, and the slab's size wasn't varied for this case."], "reacting_bonds": {"site_and_mechanism": "the two bonds swap partners", "bonds_to_form": ["P161–Si11", "H162–H159"], "bonds_to_break": ["P161–H162", "Si11–H159"]}, "outcome": "One saddle was found on the path.", "values": [{"quantity": "barrier", "definition": "The energy of the saddle less that of the path's start.", "eV": {"r²SCAN+rVV10": 2.14, "CCSD(T) on a cluster": 2.59, "HSE06-D3(BJ)": 2.19, "rev-vdW-DF2": 2.06, "RPBE": 2.08, "ωB97M-V": 2.62}, "agreement": "The slab's 4 methods with dispersion span 0.56 eV, or 26% of r²SCAN+rVV10's value.", "zero_point_term_to_add_eV": {"r²SCAN+rVV10": -0.1}}, {"quantity": "saddle's energy from the gas", "definition": "The energy of the saddle less that of the reactants apart. It's negative where the saddle lies below the gas's level.", "eV": {"r²SCAN+rVV10": 1.91, "CCSD(T) on a cluster": 2.29, "HSE06-D3(BJ)": 1.85, "rev-vdW-DF2": 1.83, "RPBE": 2.29, "ωB97M-V": 2.31}, "agreement": "The slab's 4 methods with dispersion agree on the sign, and span 0.48 eV, or 25% of r²SCAN+rVV10's value. RPBE, without dispersion, has the same sign as r²SCAN+rVV10.", "zero_point_term_to_add_eV": {"r²SCAN+rVV10": -0.05}}, {"quantity": "reverse barrier", "definition": "The energy of the saddle less that of the path's end.", "eV": {"r²SCAN+rVV10": 2.21, "CCSD(T) on a cluster": 2.57, "HSE06-D3(BJ)": 2.25, "rev-vdW-DF2": 2.18, "RPBE": 2.34, "ωB97M-V": 2.56}, "agreement": "The slab's 4 methods with dispersion span 0.38 eV, or 17% of r²SCAN+rVV10's value.", "zero_point_term_to_add_eV": {"r²SCAN+rVV10": 0.0}}, {"quantity": "largest rise", "definition": "Each method's own largest rise from one state to a later one, between the reactants and the products, among the states that it calculated. In r²SCAN+rVV10 it's from the path's start to the saddle.", "eV": {"r²SCAN+rVV10": 2.14, "CCSD(T) on a cluster": 2.59, "HSE06-D3(BJ)": 2.19, "rev-vdW-DF2": 2.06, "RPBE": 2.29, "ωB97M-V": 2.62}, "agreement": "The slab's 4 methods with dispersion span 0.56 eV, or 26% of r²SCAN+rVV10's value.", "zero_point_term_to_add_eV": {"r²SCAN+rVV10": -0.1}}, {"quantity": "adsorption energy", "definition": "The energy of the path's start less that of the reactants apart. It's negative where the gas binds, before it reacts. Only places near the reacting sites were searched.", "eV": {"r²SCAN+rVV10": -0.22, "CCSD(T) on a cluster": -0.3, "HSE06-D3(BJ)": -0.34, "rev-vdW-DF2": -0.23, "RPBE": 0.21, "ωB97M-V": -0.31}, "agreement": "The slab's 4 methods with dispersion agree on the sign, and span 0.12 eV, or 55% of r²SCAN+rVV10's value. RPBE, without dispersion, has the opposite sign to r²SCAN+rVV10.", "zero_point_term_to_add_eV": {"r²SCAN+rVV10": 0.05}}, {"quantity": "reaction energy", "definition": "The energy of the products apart less that of the reactants apart. It's negative where the step releases energy. The surface after was relaxed from this path's end, and may not be in its lowest form.", "eV": {"r²SCAN+rVV10": -0.27, "CCSD(T) on a cluster": -0.23, "HSE06-D3(BJ)": -0.35, "rev-vdW-DF2": -0.3, "RPBE": -0.06, "ωB97M-V": -0.2}, "agreement": "The slab's 4 methods with dispersion agree on the sign, and span 0.15 eV, or 56% of r²SCAN+rVV10's value. RPBE, without dispersion, has the same sign as r²SCAN+rVV10.", "zero_point_term_to_add_eV": {"r²SCAN+rVV10": -0.1}}, {"quantity": "reaction energy before anything leaves", "definition": "The energy of the path's end less that of the reactants apart.", "eV": {"r²SCAN+rVV10": -0.29, "CCSD(T) on a cluster": -0.28, "HSE06-D3(BJ)": -0.4, "rev-vdW-DF2": -0.35, "RPBE": -0.05, "ωB97M-V": -0.25}, "agreement": "The slab's 4 methods with dispersion agree on the sign, and span 0.15 eV, or 52% of r²SCAN+rVV10's value. RPBE, without dispersion, has the same sign as r²SCAN+rVV10.", "zero_point_term_to_add_eV": {"r²SCAN+rVV10": -0.05}}, {"quantity": "desorption energy of what leaves", "definition": "The energy of the products apart less that of the path's end. It includes the surface's relaxation afterwards, and no barrier to it was searched for.", "eV": {"r²SCAN+rVV10": 0.03, "CCSD(T) on a cluster": 0.04, "HSE06-D3(BJ)": 0.06, "rev-vdW-DF2": 0.04, "RPBE": -0.01, "ωB97M-V": 0.05}, "agreement": "The slab's 4 methods with dispersion agree on the sign, and span 0.03 eV.", "zero_point_term_to_add_eV": {"r²SCAN+rVV10": -0.05}}], "rate_constants": {"about": "log₁₀ of rates in s⁻¹ over one saddle at one site, by harmonic transition-state theory. Each takes its method's energies, and r²SCAN+rVV10's quantum vibrations of the atoms that the zero-point terms cover, with those under 50 cm⁻¹ raised to that. The spread is that of the methods with dispersion. It isn't the whole error, since tunnelling, other paths, anharmonic motion and the other atoms' entropy are left out. None is given where a barrier is too low for the theory, or from a molecule that the method binds by under 3kT. They haven't been checked against measurements, and aren't rates of growth or etching.", "tables": [{"of": "From the gas over the saddle. It's for a free site and an ideal gas at 1 Torr, and holds while adsorbed molecules mostly desorb again. None is given where they would mostly fill the site.", "rates": [{"celsius": 400, "log10_per_second": {"r²SCAN+rVV10": -11.4, "CCSD(T) on a cluster": -14.2, "HSE06-D3(BJ)": -10.9, "rev-vdW-DF2": -10.8, "RPBE": -14.2, "ωB97M-V": -14.3}, "spread_in_decades": 3.5}, {"celsius": 600, "log10_per_second": {"r²SCAN+rVV10": -8.0, "CCSD(T) on a cluster": -10.2, "HSE06-D3(BJ)": -7.7, "rev-vdW-DF2": -7.6, "RPBE": -10.2, "ωB97M-V": -10.3}, "spread_in_decades": 2.7}, {"celsius": 800, "log10_per_second": {"r²SCAN+rVV10": -5.9, "CCSD(T) on a cluster": -7.7, "HSE06-D3(BJ)": -5.6, "rev-vdW-DF2": -5.5, "RPBE": -7.7, "ωB97M-V": -7.7}, "spread_in_decades": 2.2}, {"celsius": 1000, "log10_per_second": {"r²SCAN+rVV10": -4.4, "CCSD(T) on a cluster": -5.9, "HSE06-D3(BJ)": -4.1, "rev-vdW-DF2": -4.1, "RPBE": -5.9, "ωB97M-V": -5.9}, "spread_in_decades": 1.8}]}, {"of": "From the path's start over the saddle. The molecule can desorb instead, so this doesn't rank gases by how readily they react.", "rates": [{"celsius": 400, "log10_per_second": {"r²SCAN+rVV10": -3.3, "CCSD(T) on a cluster": -6.7, "HSE06-D3(BJ)": -3.6, "rev-vdW-DF2": -2.7, "RPBE": null, "ωB97M-V": -6.9}, "spread_in_decades": 4.2}, {"celsius": 600, "log10_per_second": {"r²SCAN+rVV10": null, "CCSD(T) on a cluster": -2.4, "HSE06-D3(BJ)": 0.0, "rev-vdW-DF2": null, "RPBE": null, "ωB97M-V": -2.5}}, {"celsius": 800, "log10_per_second": {"r²SCAN+rVV10": null, "CCSD(T) on a cluster": null, "HSE06-D3(BJ)": 2.2, "rev-vdW-DF2": null, "RPBE": null, "ωB97M-V": null}}]}]}, "states": {"about": "All of these are r²SCAN+rVV10's, unless a key names another method. An atom's number is its place in the cell, and a bonded neighbour is any atom within about 1.3 times the sum of the covalent radii, which at a saddle can be a mere contact. Energies count from the surface before the step, with any arriving gas far away. An imaginary wavenumber is from DFT's curvature along a direction that the optimiser's model gave, so its size is a lower limit. Stiff vibrations are the harmonic ones above 1300 cm⁻¹, of the atoms around the reacting bonds alone. Bader's charges are left out where their basins were doubtful, and on a slab with covalent bonds between like atoms, where their signs can mislead. Löwdin's are on another scale, and are too positive by the electrons that their orbitals miss, as their mean shows. A slab's gap and edges are those of the whole thin slab at its k-points, surface states and underside included, so they aren't the material's own. Those points omit Γ, so they can overstate even the slab's gap, and serve only to compare states. Where a molecule has no bound empty level, its LUMO is a state of its box. The dipole is the whole cell's, and is positive where its positive end is on top.", "in_order": [{"state": "the surface before the step", "is": "a minimum", "lengths_Å": {"Si11–H159": 1.49}, "stiff_vibrations_per_cm": [2152, 2159], "bonded_neighbours_Å": {"Si11": "H159 1.49, Si23 2.37, Si27 2.37, Si12 2.42", "H159": "Si11 1.49"}, "loewdin_charges_e": {"Si11": 0.15, "H159": -0.04, "mean of all atoms": 0.04}, "gap_eV": {"r²SCAN+rVV10": 1.82, "HSE06-D3(BJ)": 2.27}, "band_edges_from_the_vacuum_eV": {"r²SCAN+rVV10": {"highest_filled": -5.42, "lowest_empty": -3.6}, "HSE06-D3(BJ)": {"highest_filled": -5.66, "lowest_empty": -3.39}}, "dipole_e_Å": 0.18}, {"state": "the arriving gas", "is": "a molecule of PH₃", "lengths_Å": {"P161–H162": 1.42}, "stiff_vibrations_per_cm": [2395, 2403, 2405], "bonded_neighbours_Å": {"P161": "H162 1.42, H163 1.42, H164 1.42", "H162": "P161 1.42"}, "loewdin_charges_e": {"P161": 0.06, "H162": 0.04, "mean of all atoms": 0.05}, "homo_lumo_gap_eV": {"r²SCAN+rVV10": 6.77, "HSE06-D3(BJ)": 6.92}}, {"state": "the path's start", "is": "a minimum", "energy_eV": -0.22, "lengths_Å": {"P161–Si11": 3.8, "H162–H159": 2.59, "P161–H162": 1.42, "Si11–H159": 1.49}, "stiff_vibrations_per_cm": [2152, 2161, 2389, 2400, 2410], "bonded_neighbours_Å": {"Si11": "H159 1.49, Si27 2.37, Si23 2.37, Si12 2.41", "H159": "Si11 1.49", "P161": "H162 1.42, H164 1.42, H163 1.42", "H162": "P161 1.42"}, "loewdin_charges_e": {"Si11": 0.15, "H159": -0.06, "P161": 0.06, "H162": 0.04, "mean of all atoms": 0.04}, "gap_eV": {"r²SCAN+rVV10": 1.82, "HSE06-D3(BJ)": 2.27}, "dipole_e_Å": 0.28}, {"state": "the saddle", "is": "a saddle", "energy_eV": 1.91, "lengths_Å": {"P161–Si11": 2.35, "H162–H159": 1.27, "P161–H162": 1.54, "Si11–H159": 1.8}, "angles_deg": {"H162–P161–Si11": 79, "H159–Si11–P161": 61, "P161–H162–H159": 101, "Si11–H159–H162": 112}, "imaginary_wavenumber_per_cm": 1376, "stiff_vibrations_per_cm": [1831, 2135, 2149, 2439], "bonded_neighbours_Å": {"Si11": "H159 1.80, P161 2.35, Si27 2.37, Si23 2.42, Si12 2.43", "H159": "Si11 1.80", "P161": "H163 1.41, H164 1.46, H162 1.54, Si11 2.35", "H162": "P161 1.54"}, "loewdin_charges_e": {"Si11": 0.17, "H159": -0.13, "P161": 0.21, "H162": 0.1, "mean of all atoms": 0.04}, "gap_eV": {"r²SCAN+rVV10": 1.75, "HSE06-D3(BJ)": 2.2}, "dipole_e_Å": 0.38}, {"state": "the path's end", "is": "a minimum", "energy_eV": -0.29, "lengths_Å": {"P161–Si11": 2.27, "H162–H159": 0.74, "P161–H162": 3.27, "Si11–H159": 4.73}, "stiff_vibrations_per_cm": [2152, 2360, 2372, 4400], "bonded_neighbours_Å": {"Si11": "P161 2.27, Si23 2.37, Si27 2.37, Si12 2.42", "H159": "H162 0.74", "P161": "H163 1.42, H164 1.42, Si11 2.27", "H162": "H159 0.74"}, "loewdin_charges_e": {"Si11": 0.14, "H159": 0.03, "P161": -0.01, "H162": 0.04, "mean of all atoms": 0.04}, "gap_eV": {"r²SCAN+rVV10": 1.81, "HSE06-D3(BJ)": 2.27}, "dipole_e_Å": 0.13}, {"state": "the surface after the step", "is": "a minimum", "lengths_Å": {"P161–Si11": 2.27}, "stiff_vibrations_per_cm": [2150, 2358, 2372], "bonded_neighbours_Å": {"Si11": "P161 2.27, Si27 2.37, Si23 2.37, Si12 2.42", "P161": "H163 1.42, H164 1.42, Si11 2.27"}, "loewdin_charges_e": {"Si11": 0.14, "P161": -0.01, "mean of all atoms": 0.04}, "gap_eV": {"r²SCAN+rVV10": 1.81, "HSE06-D3(BJ)": 2.27}, "band_edges_from_the_vacuum_eV": {"r²SCAN+rVV10": {"highest_filled": -5.44, "lowest_empty": -3.63}, "HSE06-D3(BJ)": {"highest_filled": -5.69, "lowest_empty": -3.43}}, "dipole_e_Å": 0.14}, {"state": "the leaving gas", "is": "a molecule of H₂", "lengths_Å": {"H162–H159": 0.74}, "stiff_vibrations_per_cm": [4429], "bonded_neighbours_Å": {"H159": "H162 0.74", "H162": "H159 0.74"}, "loewdin_charges_e": {"H159": 0.04, "H162": 0.04, "mean of all atoms": 0.04}, "homo_lumo_gap_eV": {"r²SCAN+rVV10": 10.91, "HSE06-D3(BJ)": 11.48}}]}, "structures": {"about": "Positions in Å of the reacting groups and the atoms that hold them, with the vacuum along +z. The slab is periodic in its plane, so two bonded atoms may be printed a cell apart. The minima and saddles are r²SCAN+rVV10's.", "the path's start": "Si11 8.58 7.81 14.88; Si12 10.99 7.80 14.86; Si23 7.92 5.85 13.71; Si27 7.93 9.75 13.68; H159 8.12 7.85 16.30; P161 5.87 6.19 17.00; H162 5.88 7.50 17.56; H163 6.93 5.74 17.83; H164 4.86 5.73 17.88", "the saddle": "Si11 8.54 7.88 14.94; Si12 10.97 7.76 14.88; Si23 7.94 5.89 13.69; Si27 7.90 9.78 13.67; H159 8.79 8.96 16.35; P161 7.06 7.71 16.75; H162 7.76 9.04 17.08; H163 7.96 7.04 17.60; H164 5.92 6.87 17.06", "the path's end": "Si11 8.53 7.80 14.88; Si12 10.95 7.80 14.88; Si23 7.92 5.85 13.67; Si27 7.92 9.75 13.68; H159 10.60 10.24 18.36; P161 7.76 7.93 17.01; H162 9.89 10.01 18.37; H163 8.09 6.58 17.34; H164 6.42 7.60 16.65"}, "run_times": ["relaxations with the learned potential PET-MAD and D3(BJ) (160 atoms): 24 s on 8 vCPUs (Intel Xeon).", "search for the step's paths with the learned potential PET-MAD and D3(BJ) (164 atoms): 1,758 s on 16 vCPUs (Intel Xeon).", "r²SCAN+rVV10 relaxation in our DFT code, with the learned potential PET-MAD choosing the steps, 5 runs (160 to 164 atoms): 56 to 323 s each on 16 vCPUs (AMD EPYC, Intel Xeon).", "r²SCAN+rVV10 single point in our DFT code, with a search for lower electronic states, 8 runs (160 to 164 atoms): 89 to 350 s each on 16 vCPUs (AMD EPYC, Intel Xeon).", "r²SCAN+rVV10 relaxation of a molecule in our DFT code, with the learned potential PET-MAD choosing the steps, 3 runs (2 to 4 atoms): 12 to 22 s each on 8 vCPUs (AMD EPYC).", "r²SCAN+rVV10 single point of a molecule in our DFT code, with a search for lower electronic states, 2 runs (2 to 4 atoms): 16 s each on 8 vCPUs (AMD EPYC).", "r²SCAN+rVV10 search for saddles and their ends in our DFT code, with the learned potential PET-MAD choosing the steps (164 atoms): 1,374 s on 16 vCPUs (AMD EPYC).", "rev-vdW-DF2 single point of a molecule in our DFT code, with a search for lower electronic states, 2 runs (2 to 4 atoms): 9 to 17 s each on 8 vCPUs (AMD EPYC).", "RPBE single point of a molecule in our DFT code, with a search for lower electronic states, 2 runs (2 to 4 atoms): 4 to 6 s each on 8 vCPUs (AMD EPYC).", "HSE06-D3(BJ) single point of a molecule in our DFT code, with a search for lower electronic states, 2 runs (2 to 4 atoms): 8 to 10 s each on 8 vCPUs (AMD EPYC).", "ωB97M-V single point of a molecule in our DFT code, with a search for lower electronic states, 2 runs (2 to 4 atoms): 22 to 29 s each on 8 vCPUs (AMD EPYC).", "rev-vdW-DF2 single point in our DFT code, with a search for lower electronic states (160 atoms): 132 s on 16 vCPUs (AMD EPYC).", "RPBE single point in our DFT code, with a search for lower electronic states (160 atoms): 125 s on 16 vCPUs (Intel Xeon).", "HSE06-D3(BJ) single point in our DFT code, with a search for lower electronic states (160 atoms): 25 s on one H200.", "a run of our DFT code that needed more memory, 2 runs (160 to 162 atoms): 1,624 to 2,258 s each on 16 vCPUs (Intel Xeon).", "ωB97M-V single point in our DFT code, with a search for lower electronic states (160 atoms): 78 s on one H100.", "rev-vdW-DF2 single points on 4 structures in our DFT code, with a search for lower electronic states (164 atoms): 1,635 s on 16 vCPUs (Intel Xeon).", "RPBE single points on 4 structures in our DFT code, with a search for lower electronic states (164 atoms): 386 s on 16 vCPUs (AMD EPYC).", "HSE06-D3(BJ) single points on 4 structures in our DFT code, with a search for lower electronic states (164 atoms): 3,583 s on 16 vCPUs (AMD EPYC).", "ωB97M-V single points on 4 structures in our DFT code, with a search for lower electronic states (164 atoms): 336 s on one H100.", "r²SCAN+rVV10 force constants by finite differences in our DFT code, 5 runs (160 to 164 atoms): 736 to 3,420 s each on 16 vCPUs (AMD EPYC, Intel Xeon).", "r²SCAN+rVV10 force constants by finite differences in our DFT code, 2 runs (2 to 4 atoms): 32 to 36 s each on 8 vCPUs (AMD EPYC).", "single points of a molecule or a capped cluster in HSE06-D3(BJ), ωB97M-V, r²SCAN+rVV10, in a triple-zeta basis, in our DFT code, 7 runs (2 to 18 atoms): 3 to 44 s each on 8 vCPUs (AMD EPYC, Intel Xeon).", "CCSD(T) of a molecule or a capped cluster in a triple-zeta basis, with MP2 in a quadruple-zeta one, in our DFT code, 7 runs (2 to 18 atoms): 3 to 260 s each on 8 vCPUs (AMD EPYC, Intel Xeon)."]}